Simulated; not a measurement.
{"formula": "SrPdSn2Ge", "space_group": "I4mm", "property": "Mössbauer parameters", "of": {"nucleus": "119Sn"}, "method": {"name": "r²SCAN", "program": "dft", "known_error": "In our tests its isomer shifts missed 27 measured ones by 0.12 mm/s on average, and its splittings were typically a quarter off, and too large for tin(II)."}, "notes": ["The parameters are for atoms at rest. Velocities are for the γ ray of 23.87 keV. The splitting has the sign of eQVzz, for the excited level's tabulated quadrupole moment Q of −132 mb (Stone, IAEA, INDC(NDS)-0833, 2021).", "The isomer shift is against CaSnO₃ or SnO₂, from the density at the nucleus by a straight line that is fitted to the measured shifts of 27 sites. How well it ranks similar crystals hasn't been tested.", "Spin–orbit coupling is left out, which can move the gradients at and beside Sn. In our tests it moved some heavy elements' by next to nothing, and Bi's in Bi₂Se₃ by over half."], "values": {"sites": {"Sn": {"isomer_shift_mm_per_s": 2.22, "quadrupole_splitting_mm_per_s": -1.46, "Vzz_1e21_V_per_m2": 17.3, "asymmetry": 0.37, "Vzz_axis": "at right angles to c"}}}, "structure": {"cell": {"a": 4.694, "c": 11.005}, "sites": [["Sr", "2a", 0, 0, 0], ["Pd", "2a", 0, 0, 0.3633], ["Sn", "4b", 0, 0.5, 0.2445], ["Ge", "2a", 0, 0, 0.586]], "relaxed_in": "r²SCAN", "starting_structure": "a calculated one from the Open Quantum Materials Database"}, "ground_state": {"method": "r²SCAN", "program": "dft", "energy_above_hull_meV_per_atom": 0, "magnetic_order": "none"}, "notes_on_the_results": {"notes": ["By Löwdin's projections, Sn's valence shell holds 1.43 s and 2.56 p electrons, of which the p orbital along the axis of Vzz holds 0.70 electrons, and the two across it 0.93 each on average. These counts move charge from anions to cations, so they compare only between sites with like neighbours, and to about 0.03 electron. In our tests such counts followed large changes of a gradient, but not always those of about 10%. In a few test crystals an s electron was worth about +3.6 mm/s of shift, and a p electron −0.4."]}, "run_times": {"this_property": ["r²SCAN single point with electric field gradients (5 atoms, 3,888 k-points): 20 s on 16 vCPUs (AMD EPYC).", "r²SCAN single point with electric field gradients (5 atoms, 1,600 k-points): 30 s on 4 vCPUs (AMD EPYC).", "r²SCAN single point (5 atoms, 864 k-points): 29 s on 4 vCPUs (AMD EPYC).", "Together these used 9.3 vCPU-minutes."]}}